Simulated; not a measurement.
{"formula": "Mn2SiO4", "space_group": "Pnma", "property": "the elastic constants, and the bulk, shear and Young's moduli", "method": {"name": "small strains, starting from the crystal as relaxed in r²SCAN+rVV10", "program": "our DFT code", "run_in": "r²SCAN+rVV10", "as_run": ["Our DFT code strained the relaxed crystal, in r²SCAN+rVV10."], "in_general": "The cell is strained slightly along each independent direction, its atoms are relaxed, and the elastic constants are read from the stresses, in the ground state's own method and magnetic order. The moduli are Hill's means for a dense polycrystal at 0 K. They say how a perfect crystal gives at first, and nothing of when it yields or breaks. Our DFT code, VASP or ABINIT gives the forces and stresses, and our own scripts fit the constants to them. Outside our DFT code they also relax the atoms, and they correct VASP's stress for its cutoff."}, "notes": ["Our DFT code strained the relaxed crystal, in r²SCAN+rVV10."], "values": {"bulk_modulus_in_GPa": 134, "shear_modulus_in_GPa": 52, "Young's_modulus_in_GPa": 138}, "structure": {"cell": {"a": 10.467, "b": 6.233, "c": 4.882}, "sites": [["Mn", "4a", 0, 0, 0], ["Mn", "4c", 0.2183, 0.25, 0.4834], ["Si", "4c", 0.4028, 0.25, 0.9266], ["O", "4c", 0.0478, 0.25, 0.7114], ["O", "4c", 0.4063, 0.25, 0.2583], ["O", "8d", 0.165, 0.5402, 0.2853]], "relaxed_in": "r²SCAN+rVV10", "starting_structure": "a measured one from the Crystallography Open Database"}, "notes_on_the_results": {"notes": ["Elastic constants in GPa (atoms relaxed under strains of about 1%, x along a and y in the plane of a and b): C₁₁ = 165, C₁₂ = 98.0, C₁₃ = 91.9, C₂₂ = 220, C₂₃ = 104, C₃₃ = 260, C₄₄ = 51.1, C₅₅ = 54.5, C₆₆ = 42.1.", "A polycrystal, by Hill's mean: bulk modulus 134 GPa, shear modulus 51.9 GPa, Young's modulus 138 GPa, Poisson's ratio 0.33."]}, "run_times": {"this_calculation": ["Our DFT code, r²SCAN+rVV10 relaxation in a fixed cell for the elastic constants, 7 runs (28 atoms, 60 k-points, spin-polarised): from 59 s (3 steps) to 3.5 min (6 steps) on 16 vCPUs, summing to 15 min."]}}